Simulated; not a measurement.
{"formula": "Cs2TlAs", "space_group": "Amm2", "property": "lattice thermal conductivity", "of": {"temperature_K": 300}, "method": {"name": "harmonic phonons by finite displacements in r²SCAN+rVV10", "program": "Our DFT code for the forces and phonopy 4.13 for the interpolation, with our own scripts for the force constants and sums", "known_error": "In our tests of r²SCAN, 11 of 136 crystals with a measured structure had an imaginary mode, and in 7 crystals whose lowest mode was at 20i to 73i cm⁻¹, VASP's lay within 9 cm⁻¹ of it."}, "notes": ["Wavevectors q are in the reciprocal axes of the conventional cell.", "The vibrations are calculated without spin–orbit coupling, which can shift them with such heavy atoms."], "caution": "The crystal's structure or ground state is in some doubt; see the notes after the results.", "values": {"conductivity_W_per_m_K": null}, "structure": {"cell": {"a": 4.412, "b": 5.622, "c": 13.786}, "sites": [["Cs", "2a", 0, 0, 0], ["Cs", "2b", 0.5, 0, 0.3015], ["Tl", "2a", 0, 0, 0.7016], ["As", "2b", 0.5, 0, 0.5784]], "relaxed_in": "r²SCAN+rVV10", "starting_structure": "a calculated one from the Alexandria database"}, "ground_state": {"method": "r²SCAN+rVV10", "program": "our DFT code", "energy_above_hull_meV_per_atom": 40, "magnetic_order": "none"}, "notes_on_the_results": {"notes": ["No conductivity was calculated, since the Boltzmann equation needs every phonon to be real.", "There are imaginary modes at 1 of the 6 wavevectors that were calculated. The lowest calculated mode is 9i cm⁻¹ at the zone-boundary point q = (0, 0, 1). It has 45% of its kinetic energy on Cs, 41% on Tl and 14% on As, and moves the atoms mostly along a. So the crystal would probably distort at 0 K, unless zero-point motion prevents it. Heat can make such a structure stable, which harmonic phonons can't show.", "The remaining notes are on the crystal's structure and ground state.", "The crystal lies 40 meV per atom above another structure of this formula, one built by analogy with a form of Na₂TlAs, in space group P2_1/m.", "In r²SCAN+rVV10, a gap as narrow as this crystal's is often half the real one, or less."]}, "run_times": {"this_property": ["Our DFT code, r²SCAN+rVV10 single point (4 atoms, 384 k-points): 25 s on 4 vCPUs (Intel Xeon).", "Our DFT code, r²SCAN+rVV10 single point, 36 runs: from 10 s (4 atoms, 384 k-points) to 36 s (8 atoms, 192 k-points) on 16 vCPUs (Intel Xeon), summing to 13 min.", "Our DFT code, r²SCAN DFPT permittivity and Born charges with their ground state (4 atoms, 240 k-points, further k-points of its own for the field's response): 25 s on 16 vCPUs (AMD EPYC).", "phonopy, phonon spectrum and thermal properties from given force constants (4 atoms): 2 s on 4 vCPUs (Intel Xeon).", "phonopy, phonon density of states from given force constants (4 atoms): 2 s on 4 vCPUs (Intel Xeon).", "Together these used 3.6 vCPU-hours."]}}